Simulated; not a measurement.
{"property": "adsorption energy", "adsorbate": "HNEt2", "adsorbate_name": "diethylamine", "adsorbate_formula": "C4H11N", "surface": "Ru(0001), with a quarter layer of O in hcp hollows (2×2)", "series": ["Adsorption of the secondary amines on Ru(0001), with a quarter layer of O in hcp hollows (2×2), changing the alkyl groups", "Adsorption of HNEt2 on the metals, nitrides and oxides that meet in selective deposition, changing the surface", "Adsorption of HNEt2 on Ru(0001), changing how the surface is ended"], "definition": "The energy of the slab with one adsorbate, less those of the relaxed clean slab and the free adsorbate, so that a negative one means binding. It has no zero-point, thermal or spin–orbit term.", "method": "Plane-wave PAW DFT, with a dipole correction and Gaussian smearing of 0.2 eV, extrapolated to none. r²SCAN+rVV10 relaxed the slabs at a cutoff of 570 eV with a shifted 2×2 mesh, and their energies are single points with a shifted 3×3 mesh. rev-vdW-DF2 and vdW-DF2 each relaxed the lowest structure and its references again, with no search of its own (so a looser form may be lower in it) and with the slab scaled to its own lattice, at 510 eV (570 for vdW-DF2). The free adsorbate is in a box, at Γ with 0.01 eV of smearing, relaxed from a conformer that the learned potential OrbMol chose. The DFT code's cutoffs are the middle of a smooth edge, and its single points have its search for lower electronic states. The slab's runs have no spin.", "slab": "The slab was cut from the bulk crystal, with 4 atomic layers. The lowest 2 are held at the bulk's places. Its cell has 64 Ru and 4 O, and one adsorbate on one side, which is 0.99 per nm².", "search": "The learned potential PET-MAD with D3 and another learned potential proposed poses from 240 starts and 48 further moves. DFT took a few steps in 10 trials, and went on to relax 5. The search was for the whole molecule, and didn't look for its reactions, whose products may lie much lower. Starts were put in contact, so a barrier may lie between the gas and a structure here.", "known_errors": "This sort of face wasn't checked against measurements. On others r²SCAN+rVV10 mostly bound small adsorbates too strongly, with mean errors of 23% for atoms, radicals and CO on bare metals, 31% for other molecules there and 41% on bare conducting compounds. Against the RPA on its own structures, on Cu, Ru, Mo and TiN, r²SCAN+rVV10 bound molecules more strongly by 0.42 eV on average (44%, in 38 cases), and atoms and radicals by 0.45 eV (12%, in 17). rev-vdW-DF2 did so by 21% and 13%. In 70 random cases, two searches that were at least as thorough as this one differed by over 0.05 eV in five (by up to 1.2 eV, or about 50%), and in a sixth only one of them found a minimum with the molecule whole. So a lower structure is missed in a few per cent or more. In 25 cases, 1.3 to 2 times the area moved the energy by 0.02 eV on average (1%), and 0.19 at most. On ten metallic faces two more held layers moved CO's and O's energies by 0.06 eV on average (2%), and by 0.13 at most.", "adsorption_energy_eV": {"r²SCAN+rVV10": -1.65, "rev-vdW-DF2": -1.45, "vdW-DF2": -1.14}, "agreement": "The 3 functionals agree on the sign. They span 0.51 eV, or 31% of r²SCAN+rVV10's value.", "log10_of_the_desorption_rate_per_s": {"about": "Only an estimate, which takes the binding energy for the barrier. Its prefactor of 1e16 per second is assumed, and could be off by two or three powers of ten. Each 0.1 eV of error in the energy is about another, and r²SCAN+rVV10 mostly binds too strongly, so the true rate is probably higher, and may lie outside the range. A reaction may come first.", "150 °C": {"r²SCAN+rVV10": -4, "range_over_the_functionals": [-4, 2]}, "300 °C": {"r²SCAN+rVV10": 1, "range_over_the_functionals": [1, 6]}}, "in_r²SCAN+rVV10": {"geometry": {"about": "A bond here is a distance within 0.4 Å of the sum of two covalent radii, or 0.3 Å with H.", "binding": "Its N is bonded to 1 Ru of the surface. It donates 1 hydrogen bond.", "bonds_to_the_surface": {"adsorbate N (which had bonds to 2 C and 1 H) to surface Ru": {"ang": [2.31], "bond_index_ICOBI": [0.32]}}, "hydrogen_bonds_ang": [{"adsorbate N–H···O": 2.04}], "height_of_its_lowest_N_over_the_outermost_O_ang": 1.17, "its_most_changed_bonds_free_and_adsorbed_ang": {"C–N": [[1.455, 1.489], [1.455, 1.487]], "C–H": [[1.105, 1.088], [1.105, 1.088], [1.09, 1.093], [1.093, 1.091]]}, "angles_free_and_adsorbed_deg": {"at its bonded N": [[109.0, 109.0, 113.2], [105.2, 105.7, 111.2]]}, "largest_move_in_the_slab_but_for_H_ang": {"Ru": 0.12}, "shortest_distance_to_its_periodic_images_ang": 5.86}, "parts_of_the_energy_eV": {"straining_the_slab": 0.12, "straining_the_adsorbate": 0.17, "between_its_periodic_images_without_the_slab": 0.0, "joining_the_two_in_those_shapes": -1.94}, "rVV10's_term_within_the_whole_eV": -0.56, "bader_charges_e": {"net_on_the_adsorbate's_atoms": 0.15, "at_its_closest_bonds_before_and_after": {"adsorbate N (which had bonds to 2 C and 1 H)": [-1.04, -1.04], "surface Ru": [-0.01, 0.13]}}, "dipole_of_the_free_adsorbate_debye": 0.85, "work_function_clean_and_covered_eV": [5.29, 4.16], "d_band_centre_of_the_clean_site_from_the_fermi_level_eV": {"Ru": -1.64}, "other_relaxed_structures": [{"binding": "Its N is bonded to 1 Ru of the surface.", "closest_bonds": ["adsorbate N (which had bonds to 2 C and 1 H) to surface Ru, 2.30 Å"], "energy_from_the_same_zero_eV": -1.61}, {"binding": "1 of its H is bonded to 1 Ru of the surface.", "closest_bonds": ["adsorbate H (which had bonds to 1 C) to surface Ru, 1.94 Å"], "energy_from_the_same_zero_eV": -1.15}], "structure": {"about": "In Å, from the slab's nearest atom, with z along the outward normal.", "cell_ang": [[10.788, 0.0, 0.0], [-5.394, 9.343, 0.0], [0.0, 0.0, 28.0]], "adsorbate": ["C 1.39 -2.05 3.18", "C 1.36 -2.76 1.84", "N 0.05 -2.72 1.15", "C -1.02 -3.31 2.00", "C -0.77 -4.75 2.37", "H 1.00 -1.03 3.08", "H 0.81 -2.56 3.95", "H 2.42 -1.98 3.53", "H 2.09 -2.28 1.17", "H 1.67 -3.80 1.93", "H -0.18 -1.73 1.07", "H -1.96 -3.21 1.45", "H -1.12 -2.70 2.91", "H -1.68 -5.19 2.79", "H -0.49 -5.34 1.49", "H 0.03 -4.86 3.11"], "nearest_atoms_of_the_slab": ["O 0.00 0.00 0.00", "O -2.72 -4.68 -0.04", "Ru 0.00 -3.08 -1.13", "O 2.71 -4.68 -0.03", "Ru 2.71 -3.02 -1.16", "Ru -2.72 -3.01 -1.16", "Ru -1.44 -0.79 -1.17", "Ru -1.28 -5.49 -1.15", "Ru 1.44 -0.79 -1.17", "Ru 1.27 -5.49 -1.16", "Ru 3.96 -0.80 -1.16", "Ru -0.01 -7.69 -1.15"]}}, "as_the_other_functionals_relaxed_it": {"rev-vdW-DF2": {"lattice_longer_by_percent": 0.5, "bond_from_its_N_to_Ru_ang": 2.33}, "vdW-DF2": {"lattice_longer_by_percent": 3.6, "bond_from_its_N_to_Ru_ang": 2.47}}, "orbital_levels_from_the_vacuum_eV": {"about": "An empty level within 1.2 eV of the vacuum is left out.", "r²SCAN+rVV10": {"free_adsorbate": {"highest_filled": -5.28}}}, "runs_below": "They are those on the slab with its adsorbate, and any that ran out of memory. The references' had like inputs, and are left out with their warnings. The first steps were stopped after six on purpose, which the DFT code can call a failure.", "run_times": ["relaxations with a learned potential, and not DFT (84 atoms): 31 s on one shared H100.", "search for poses with the learned potential PET-MAD-S 1.6.0 and D3 (84 atoms): 1,170 s on 16 vCPUs (Intel Xeon).", "r²SCAN+rVV10 first steps from several poses in the DFT code, 3 runs (84 atoms): 387 to 1,112 s each on 8 vCPUs (AMD EPYC).", "r²SCAN+rVV10 relaxation, 5 runs (84 atoms): 94 to 805 s each on 8 vCPUs (AMD EPYC).", "r²SCAN+rVV10 single point, 3 runs (84 atoms): 581 to 1,041 s each on 8 vCPUs (Intel Xeon).", "rev-vdW-DF2 relaxation (84 atoms): 836 s on 8 vCPUs (Intel Xeon).", "rev-vdW-DF2 single point (84 atoms): 201 s on 8 vCPUs (Intel Xeon).", "vdW-DF2 relaxation (84 atoms): 572 s on 8 vCPUs (Intel Xeon).", "vdW-DF2 single point (84 atoms): 200 s on 8 vCPUs (Intel Xeon)."]}